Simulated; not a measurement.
{"formula": "RbZn2(BO3)Cl2", "space_group": "R32", "property": "orbital make-up of the electronic states", "method": {"name": "r²SCAN, with Löwdin's projections of the states", "program": "our DFT code", "known_error": "In our tests on 61 crystals, our DFT code and VASP agreed within 0.05 eV on a centre and 1 point on a share nine times in ten, but another choice of orbitals often changes a share by 10 to 60% of itself, and typically moves a centre by 0.1 eV, or by 0.3 for an early metal's d and 0.7 for a metal's p."}, "notes": ["Our DFT code projects the states on free atoms' orbitals, made orthogonal by Löwdin's method, and our own script averages over energy, so counts and shares are approximate.", "A shell's centre is the mean energy of the middle 80% of its filled states, over all its element's atoms, and its marks are the means around their 10% and 90% points. Its count includes its share of the bonds, so a formally empty shell has one too.", "What a shell has below the lowest energy that is counted, as in the 2s bands of N, O and F, is left out, so its count can be short.", "In our tests against measurement (in arXiv:1505.05245 and arXiv:2007.11150), r²SCAN put the d states of Zn and Cd 1.6 to 3.2 eV too high.", "Energies are from the valence-band top, and states are counted down to −12 eV, or −17 for Rb 4p and Zn 3d. A shell may have gaps between its marks, so its centre is a mean and needn't be a level. Weight in a distant band can pull a mark far out, and the centre too.", "The shares of the highest filled and the lowest empty state are means over any states that are degenerate with them. Those within 0.3 eV can differ, since a flatter band nearby can outweigh that state.", "These states are calculated without spin–orbit coupling, which would split Rb 4p.", "The remaining notes are on the crystal's structure and ground state.", "The gap in r²SCAN is typically 20 to 30% too narrow, by our tests."], "caution": "Some of these results are doubtful; see the notes after them.", "values": {"filled_shells": {"Rb 4p": {"electrons_per_atom": 6.0, "centre_eV": -8.8, "lower_mark_eV": -8.8, "upper_mark_eV": -8.8}, "Zn 3d": {"electrons_per_atom": 10.0, "centre_eV": -4.13, "lower_mark_eV": -5.3, "upper_mark_eV": -1.9}, "B 2p": {"electrons_per_atom": 1.0, "centre_eV": -4.4, "lower_mark_eV": -6.2, "upper_mark_eV": -2.0}, "O 2p": {"electrons_per_atom": 5.2, "centre_eV": -3.03, "lower_mark_eV": -6.5, "upper_mark_eV": -0.5}, "Cl 3p": {"electrons_per_atom": 5.7, "centre_eV": -1.33, "lower_mark_eV": -3.2, "upper_mark_eV": -0.7}}, "shares_within_0.3_eV_of_the_valence_band_top_percent": {"O 2p": 74, "Zn 3d": 16, "Cl 3p": 7, "the rest": 2}, "shares_within_0.3_eV_of_the_conduction_band_bottom_percent": {"Cl 3p": 3, "O 2p": 2, "the rest": 95}, "shares_of_the_highest_filled_state_percent": {"O 2p": 78, "Zn 3d": 16, "Cl 3p": 5, "the rest": 2}, "shares_of_the_lowest_empty_state_percent": {"Cl 3p": 2, "O 2p": 1, "the rest": 97}}, "structure": {"cell": {"a": 4.972, "c": 27.379}, "sites": [["Rb", "3a", 0, 0, 0], ["Zn", "6c", 0, 0, 0.1926], ["B", "3b", 0, 0, 0.5], ["O", "9e", 0.7236, 0, 0.5], ["Cl", "6c", 0, 0, 0.275]], "relaxed_in": "r²SCAN", "starting_structure": "a calculated one from the Open Quantum Materials Database"}, "ground_state": {"method": "r²SCAN", "program": "our DFT code", "energy_above_hull_meV_per_atom": 0, "magnetic_order": "none"}, "repeats": [{"of": "the analysis of the shells", "report": ["Our own script projected VASP's r²SCAN states of our DFT code's structure on free atoms' orbitals, made orthogonal by Löwdin's method, so counts and shares are approximate.", "Filled states per atom, of the shells that this analysis covers, with their centre, and in brackets their mean energies around the 10% and the 90% mark: Rb 4p, 6.0 electrons at −8.83 eV (−8.88 to −8.80); Zn 3d, 10.0 electrons at −4.16 eV (−5.36 to −2.00); B 2p, 1.0 electrons at −4.42 eV (−6.22 to −1.99); O 2p, 5.2 electrons at −3.02 eV (−6.50 to −0.48); Cl 3p, 5.8 electrons at −1.34 eV (−3.23 to −0.70).", "Energies are from the valence-band top, and states are counted down to −12 eV, or −17 for Rb 4p and Zn 3d. A shell may have gaps between its marks, and a little weight in a distant band can pull either one far out.", "The highest energy at which Rb 4p holds most of the states is −8.75 eV, and the next band begins 1.75 eV above that."]}, {"of": "the analysis of the band edges", "report": ["Our own script projected VASP's r²SCAN states of our DFT code's structure on free atoms' orbitals, made orthogonal by Löwdin's method, so counts and shares are approximate.", "States within 0.3 eV of the valence-band top: 75% O 2p, 15% Zn 3d and 7% Cl 3p. The highest filled state itself is 79% O 2p, 15% Zn 3d and 4% Cl 3p.", "States within 0.3 eV of the conduction-band bottom: 3% Cl 3p, 2% O 2p and 95% in other orbitals. The lowest empty state itself is 2% Cl 3p, 1% O 2p and 97% in other orbitals.", "The analysis covers only Zn 3d, B 2p, O 2p and Cl 3p, so any other shell, such as the s of Rb and Zn, counts among the other orbitals, however large its part."]}], "notes_on_the_results": {"notes": ["The highest energy at which Rb 4p holds most of the states is −8.74 eV, and the next band begins 1.75 eV above that.", "The rest of the states lies in shells that aren't named, such as most elements' outer s, or in no orbital, as between the atoms. At the conduction-band bottom it is so large that the named shells are a poor description. Most metals' empty p shells aren't projected on, so their neighbours' counts and shares take in part of that weight."]}, "run_times": {"this_property": ["Our DFT code, r²SCAN single point with density of states (9 atoms, 6×6×6 k-mesh, 13×13×13 k-mesh for the density of states): 23 s on 16 vCPUs (AMD EPYC)."]}}